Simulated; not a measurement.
{"formula": "C14H14CuN4O6", "space_group": "P-1", "property": "magnetic ground state among collinear orders", "method": {"name": "r²SCAN+rVV10", "program": "dft", "known_error": "On insulators without a U in our tests, it told rightly whether a magnet has a net moment or is an antiferromagnet in 124 of 135, missed measured ordered moments by 0.4 μB on average, and gave an order to 9 of 22 that really have none. Its competing phases and elements may have used one too. Put on one zero, their energies agreed within 0.13 meV per atom in nine of ten, but about one magnetic run in fifty ended in another state."}, "notes": ["The moments are spins alone, and a site's is that within a sphere whose radius is about 0.4 of its atom's shortest bond.", "A label such as O1 counts that element's sites, in the structure's order.", "r²SCAN binds monovalent Cu in oxides too weakly against divalent Cu and the metal, by about 0.1 eV for each Cu atom in our test against measurement. So it makes Cu₂O unstable against CuO and Cu, though the real one is stable.", "Without a U, the gap in r²SCAN+rVV10 of a compound with moments on an open d shell can be several times too narrow."], "caution": "Some of these results are doubtful; see the notes after them.", "structure": {"cell": {"a": 5.875, "b": 7.974, "c": 8.51, "alpha": 78.41, "beta": 76.12, "gamma": 88.71}, "sites": [["Cu", "1a", 0, 0, 0], ["C", "2i", 0.1038, 0.7421, 0.5187], ["C", "2i", 0.1167, 0.3458, 0.9637], ["C", "2i", 0.1386, 0.6591, 0.9383], ["C", "2i", 0.2388, 0.5037, 0.9009], ["C", "2i", 0.2643, 0.9173, 0.249], ["C", "2i", 0.474, 0.5067, 0.8099], ["C", "2i", 0.4734, 0.1804, 0.5735], ["O", "2i", 0.0664, 0.9248, 0.2164], ["O", "2i", 0.2093, 0.2055, 0.9456], ["O", "2i", 0.245, 0.7994, 0.8953], ["N", "2i", 0.2955, 0.8362, 0.3931], ["N", "2i", 0.3332, 0.4914, 0.2657], ["H", "2i", 0.0431, 0.2711, 0.5347], ["H", "2i", 0.0504, 0.8091, 0.6213], ["H", "2i", 0.1621, 0.6149, 0.5643], ["H", "2i", 0.3494, 0.0901, 0.6649], ["H", "2i", 0.4209, 0.9793, 0.1607], ["H", "2i", 0.4138, 0.3107, 0.577], ["H", "2i", 0.4831, 0.1576, 0.4499]], "relaxed_in": "r²SCAN+rVV10", "starting_structure": "a measured one from the Crystallography Open Database"}, "values": {"magnetic_order": "ferromagnetic", "kind_of_order_is_decided_in_this_method": false, "net_moment_μB_per_formula_unit": 1.0, "magnetisation_T": 0.031, "site_moments_μB": {"Cu": 0.7, "O1": 0.05, "O2": 0.05}, "list_of_orders": [{"order": "spins opposed in all of the Cu–Cu pairs at 5.88 Å, all at 7.97 Å and all at 8.51 Å", "energy_meV_per_magnetic_atom": -0.3}, {"order": "spins opposed in all of the Cu–Cu pairs at 5.88 Å, all at 7.97 Å and none at 8.51 Å", "energy_meV_per_magnetic_atom": -0.3}, {"order": "spins opposed in none of the Cu–Cu pairs at 5.88 Å, all at 7.97 Å and all at 8.51 Å", "energy_meV_per_magnetic_atom": -0.2}, {"order": "spins opposed in none of the Cu–Cu pairs at 5.88 Å, all at 7.97 Å and none at 8.51 Å", "energy_meV_per_magnetic_atom": -0.2}, {"order": "parallel spins", "energy_meV_per_magnetic_atom": 0}]}, "ground_state": {"method": "r²SCAN+rVV10", "program": "dft", "energy_above_hull_meV_per_atom": 275}, "notes_on_the_results": {"notes": ["By their coarse meshes of k-points, the list's energies can be several meV off.", "The lowest orders that were compared lie within 1 meV per magnetic atom of each other, so in this method the crystal would order only below about 10 K, if at all, unless other pairs of spins couple more strongly.", "Its volume ends 6% smaller than in the measured structure from which it began. The calculation leaves out thermal and zero-point expansion.", "The magnetic order is undecided, since the lowest states are too close to rank with confidence. One of them has opposed spins and no net moment, and the values are for another.", "No state is clearly lower than this one, of those found from nine collinear starts. The list's distances and energies, per Cu, are from rougher runs with fewer k-points, on the structure relaxed from parallel spins. With the full k-points, and relaxed only where that promised a gain, the best other state lies 0.3 meV per Cu lower. That is so slight that parallel spins are shown by convention. The gap depends on the order: in r²SCAN+rVV10 and on the same k-points, another state, with opposed spins and no net moment, has a gap that is 0.13 eV wider. The list leaves out further states, from 0.0 up."]}}